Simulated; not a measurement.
{"formula": "Ce3Si6N11", "space_group": "P4bm", "property": "electric field gradients and quadrupole couplings", "method": {"name": "r²SCAN", "program": "dft", "known_error": "In our tests on 74 crystals, none a known magnet or with a U, 83 quadrupole couplings lay typically 10% from the measured ones, but small ones can be far off, and in four salts with nearly degenerate d orbitals Fe's Mössbauer splittings were mostly 1.6 to 3 times too large."}, "notes": ["The gradients are for atoms at rest. Vzz is the tensor's principal value of largest size. A coupling is the size of eQVzz/h, for the isotope's tabulated quadrupole moment Q (Stone, IAEA, INDC(NDS)-0833, 2021). A site's number counts its element's sites in the structure's order.", "Spin–orbit coupling is left out, which can move the gradients at and beside Ce. In our tests it moved some heavy elements' by next to nothing, and Bi's in Bi₂Se₃ by over half.", "The gradients are those of the magnetic state, whose order, uneven filling of the orbitals or slight distortion can give a site a gradient or an asymmetry that the structure's symmetry forbids. Where it makes a site's atoms differ, the largest is given. An NQR line leaves out the hyperfine field of that order, which would split it.", "The remaining notes are on the crystal's structure and ground state.", "r²SCAN leaves the 4f electron of trivalent Ce at the Fermi level, which can make an insulator a metal. A partly filled 4f shell has several states in r²SCAN, and a calculation can end in one that is up to 0.1 eV per atom above the lowest.", "Beside the open 4f shell of trivalent Ce, Eu or Yb, the gap in r²SCAN usually opens at the 4f levels, and was 4 to 8 times too narrow in our tests on five oxides.", "r²SCAN can choose the wrong magnetic order, or give one to a crystal that really has none."], "caution": "Some of these results are doubtful; see the notes after them.", "values": {"sites": {"Ce1": {"Vzz_1e21_V_per_m2": null}, "Ce2": {"Vzz_1e21_V_per_m2": null}, "Si1": {"Vzz_1e21_V_per_m2": 2.16, "asymmetry": 0.95}, "Si2": {"Vzz_1e21_V_per_m2": 1.96, "asymmetry": 0.19}, "N1": {"Vzz_1e21_V_per_m2": 2.63, "asymmetry": 0.73, "Vzz_axis": "at right angles to c (towards a neighbouring Si)", "isotope": "14N", "quadrupole_coupling_size_MHz": 1.3, "highest_NQR_line_MHz": 1.21}, "N2": {"Vzz_1e21_V_per_m2": -3.39, "asymmetry": 0.17, "Vzz_axis": "at 89° to its shortest bond (to Si)", "isotope": "14N", "quadrupole_coupling_size_MHz": 1.68, "highest_NQR_line_MHz": 1.33}, "N3": {"Vzz_1e21_V_per_m2": 2.04, "asymmetry": 0.15, "Vzz_axis": "at 34° to its shortest bond (to Si)", "isotope": "14N", "quadrupole_coupling_size_MHz": 1.01, "highest_NQR_line_MHz": 0.794}, "N4": {"Vzz_1e21_V_per_m2": 2.14, "asymmetry": 0.02, "Vzz_axis": "at 30° to its shortest bond (to Si)", "isotope": "14N", "quadrupole_coupling_size_MHz": 1.06, "highest_NQR_line_MHz": 0.798}}}, "structure": {"cell": {"a": 10.133, "c": 4.853}, "sites": [["Ce", "2a", 0, 0, 0], ["Ce", "4c", 0.1805, 0.6805, 0.0052], ["Si", "4c", 0.3827, 0.8827, 0.0469], ["Si", "8d", 0.0787, 0.2093, 0.5357], ["N", "2b", 0.5, 0, 0.0719], ["N", "4c", 0.3465, 0.8465, 0.7], ["N", "8d", 0.0749, 0.2312, 0.1832], ["N", "8d", 0.0797, 0.8215, 0.6457]], "relaxed_in": "r²SCAN", "starting_structure": "a calculated one from the Materials Project"}, "ground_state": {"method": "r²SCAN", "program": "dft", "energy_above_hull_meV_per_atom": 0, "magnetic_order": "ferromagnetic", "kind_of_order_is_decided_in_this_method": false}, "notes_on_the_results": {"notes": ["In 10²¹ V/m², Vzz comes out as +17.6 (asymmetry 0.17) at Ce1 and +12.0 (asymmetry 0.15) at Ce2. That isn't given as a value, since the f shell may be partly filled, and this calculation can't be relied on for which of its orbitals are filled.", "By Löwdin's projections, N1's p orbital along the axis of Vzz holds 1.42 electrons, and the two across it 1.57 each on average; N2's p orbital along the axis of Vzz holds 1.64 electrons, and the two across it 1.46 each on average; N4's p orbital along the axis of Vzz holds 1.43 electrons, and the two across it 1.54 each on average. These counts move charge from anions to cations, so they compare only between sites with like neighbours, and to about 0.03 electron. In our tests an imbalance of under 0.2 electron followed the gradient poorly.", "Where the asymmetry is near 1, Vzz's sign and axis say little.", "The remaining notes are on the crystal's structure and ground state.", "A distortion to a lower symmetry shifts atoms by up to 0.01 Å, which is averaged out in the structure that is given."]}, "run_times": {"this_property": ["r²SCAN single point with electric field gradients, with its SCF unconverged (40 atoms, 72 k-points, spin-polarised): 10 min on 16 vCPUs (AMD EPYC).", "r²SCAN single point with electric field gradients (40 atoms, 72 k-points, spin-polarised): 8.2 min on 16 vCPUs (AMD EPYC).", "r²SCAN single point, with its SCF unconverged (40 atoms, 72 k-points, spin-polarised): 5.7 min on 16 vCPUs (AMD EPYC).", "r²SCAN single point (40 atoms, 72 k-points, spin-polarised): 9.1 min on 16 vCPUs (AMD EPYC).", "Together these used 8.9 vCPU-hours."]}}